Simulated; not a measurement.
{"formula": "SnO", "space_group": "P4/nmm", "property": "a dopant's or impurity's charge states, levels and formation energy", "of": {"defect": "Ru on Sn's site"}, "series": ["Guests on Sn's site in SnO (P4/nmm)", "Ru on Sn's site in different crystals"], "results": {"r²SCAN+rVV10": {"method": {"name": "r²SCAN+rVV10 supercell at one k-point, searched from several starting structures in PBEsol, corrected for its size, and set against HSE06's band edges, with the energies of the states that are stable or nearly so from a larger supercell of 100 atoms at four k-points", "program": "VASP 6.6.1 for the supercells and the alignment of the band edges, and our DFT code for the host's permittivities, gap in HSE06 and competing phases, with our own scripts for the search, the relaxations and the size correction", "known_error": "As it's run here, against 33 measured levels of 4d and 5d metals on a site (21 in Si or Ge), this method was 0.18 eV off on average, or 14% of the gap (35% at worst), and mostly too high, where guessing mid-gap is 26% off. Any that it didn't find in the gap (5) count as at its edge. That passed our mark. For impurities of all sorts it missed our pass mark in Ge, since it lacked over a fifth of the levels and it often mistook the change from one guest to another: 29 levels were 24% of the gap off on average, and mostly too high. The tests of the method as it's run here weren't blind: the calculation, and our rules for which values count, were refined after results on those cases had been seen, though nothing was fitted to them. Formation energies were checked only for 8 interstitial 3d metals in Si, and were 0.43 eV (16%) from measured ones on average, and mostly too low.", "formation_energies": "They are VASP's, all lowered by 0.01 eV, which is our DFT code's difference from it on single points at a charge of 0, each with its own elements. That is because VASP's PAW files here are lighter."}, "values": {"host_band_gap_in_HSE06_eV": 0.27, "stable_charges": [0], "further_charges_may_be_stable": true, "transition_levels": [], "formation_energy_with_fermi_level_at_valence_band_top_eV": {"+1": 3.23, "0": 3.21, "-1": 4.09, "-2": 4.62}, "formation_energy_with_fermi_level_in_mid_gap_eV": 3.21, "growth_for_these_energies": {"chemical_potentials_from_elements_at_0_K_eV": {"Ru": 0.0, "Sn": 0.0}}, "unpaired_electrons": {"0": 2}}, "bader_charges": {"method": "Bader's partition of r²SCAN+rVV10's density in our DFT code, on VASP's structures and spins, in units of e. They are usually much smaller than formal charges.", "by_the_cell's_charge": {"0": {"guest": 1.01, "atom_that_it_replaces": 1.33, "nearest_neighbours": [{"element": "O", "count": 4, "mean_charge": -1.26, "in_the_perfect_crystal": -1.33}]}}}, "second_code": {"method": "Our DFT code repeated the stable states in r²SCAN+rVV10 as single points on VASP's structures and spins, with its own PAW files and its own energies of the elements. It then searched each for a lower electronic state, with the spin free and the atoms held. The structures, the band edges, any change in a larger supercell and any hydrogen-like estimate are taken from the first calculation, so those aren't checked.", "formation_energy_from_the_elements_in_mid_gap": {"VASP_eV": 3.22, "dft_eV": 3.21, "difference_as_percent": -0.3}, "search_by_charge": {"0": "It found no state more than 0.05 eV lower."}}}, "HSE06": {"method": {"name": "HSE06 supercell at one k-point, with the atoms relaxed from where r²SCAN+rVV10 left them after a search in PBEsol, and corrected for its size, with r²SCAN+rVV10's changes of energy in a larger supercell of 100 atoms at four k-points", "program": "Our DFT code, after the semilocal runs in VASP 6.6.1, with our own scripts for the search, the relaxations and the size correction", "known_error": "As it's run here, against 33 measured levels of 4d and 5d metals on a site (21 in Si or Ge), this method was 0.12 eV off on average, or 10% of the gap (32% at worst), and mostly too high, where guessing mid-gap is 26% off. Any that it didn't find in the gap (6) count as at its edge. That passed our mark. For impurities of all sorts it missed our pass mark in Ge, since it lacked over a fifth of the levels and it often mistook the change from one guest to another: 30 levels were 24% of the gap off on average, and mostly too high. The tests of the method as it's run here weren't blind: the calculation, and our rules for which values count, were refined after results on those cases had been seen, though nothing was fitted to them."}, "values": {"host_band_gap_eV": 0.33, "stable_charges": [0], "transition_levels": []}}, "DD-RSH-CAM": {"method": {"name": "DD-RSH-CAM supercell at one k-point, with the atoms relaxed from where r²SCAN+rVV10 left them after a search in PBEsol, and corrected for its size, with r²SCAN+rVV10's changes of energy in a larger supercell of 100 atoms at four k-points", "program": "Our DFT code, after the semilocal runs in VASP 6.6.1, with our own scripts for the search, the relaxations and the size correction", "known_error": "As it's run here, against 31 measured levels of 4d and 5d metals on a site (21 in Si or Ge), this method was 0.17 eV off on average, or 13% of the gap (32% at worst), and mostly too high, where guessing mid-gap is 25% off. Any that it didn't find in the gap (6) count as at its edge. That passed our mark. It gave no value for 2 more. For impurities of all sorts it missed our pass mark in Ge, since it lacked over a fifth of the levels and it often mistook the change from one guest to another: 30 levels were 23% of the gap off on average, and mostly too high. The tests of the method as it's run here weren't blind: the calculation, and our rules for which values count, were refined after results on those cases had been seen, though nothing was fitted to them."}, "values": {"host_band_gap_eV": 0.56, "stable_charges": [0], "transition_levels": []}}}, "agreement": "The functionals r²SCAN+rVV10, HSE06 and DD-RSH-CAM agree that this defect stays neutral, with no donor or acceptor level. Further charges may be stable in r²SCAN+rVV10. These results aren't independent: the hybrids start from r²SCAN+rVV10's structures and spins, or from each other's, and try no other charge, and r²SCAN+rVV10 takes HSE06's band edges.", "formation_energy_from_the_elements_in_mid_gap": {"about": "The guest comes from its element at 0 K, and any atom that it replaces returns to its own, so no compound limits their chemical potentials. The Fermi level is in the middle of HSE06's gap, and each method has its own lowest charge there. The elements have r²SCAN's structures and magnetic orders in each method, but for weak moments and moves worth under 0.05 eV, and any change that r²SCAN found in a larger supercell is added in each. Unless it's noted otherwise, the r²SCAN and rev-vdW-DF2 values are VASP's, shifted by our DFT code's difference from it on single points in r²SCAN. The HSE06 value comes from the same code and supercells as its levels, with no dispersion forces. The rev-vdW-DF2 value comes from single points in VASP on r²SCAN's structures and spins, at each charge within 0.5 eV of the lowest in r²SCAN. HSE06's and rev-vdW-DF2's formation energies haven't been checked against measurements. HSE06's value rests on elemental Ru, and a hybrid is poorly suited to a metal with partly filled d bands.", "r²SCAN+rVV10": {"program": "VASP, shifted towards our DFT code", "charge": 0, "energy_eV": 3.21}, "HSE06": {"program": "our DFT code", "charge": 0, "energy_eV": 2.39, "by_charge_with_fermi_level_at_valence_band_top_eV": {"0": 2.39}}, "rev-vdW-DF2": {"program": "VASP, shifted towards our DFT code", "charge": 0, "energy_eV": 3.56}, "agreement": {"on_the_sign": "they agree", "spread_eV": 1.17, "spread_as_percent_of_the_mean_size": 38}}, "explaining_quantities": {"about": "These are for the first supercell, and the charges that came out stable, except those whose energy is only an estimate. Each functional relaxes from the last one's structure, and stops once it's predicted to gain under 8 meV more (16 in r²SCAN, after its first step), so distances may be a few hundredths of an Å off its own minimum, or still the last one's. One k-point can split bonds that should be equal, by as much as 6% for a soft centre in a narrow gap, and so a splitting of that size doesn't show a real distortion. A guest's move off its site may be false too. Orbitals are Kohn–Sham ones at the supercell's one k-point, which misses the band edges, and count from that functional's own valence-band top with no correction for the cell's charge, so they aren't transition levels. The nearest atoms needn't all be bonded.", "host_band_edges_on_r²SCAN+rVV10's_structure_with_the_mean_potentials_aligned": {"r²SCAN+rVV10": {"valence_band_top_eV": 0.0, "conduction_band_bottom_eV": 0.03}, "HSE06": {"valence_band_top_eV": -0.16, "conduction_band_bottom_eV": 0.11}}, "host_static_permittivity_in_r²SCAN_principal_values": [12.6, 22.2, 22.2], "r²SCAN+rVV10": {"moments_and_shares": "within VASP's atomic spheres", "nearest_atoms_of_the_replaced_atom_Å": {"O": [2.22, 2.22, 2.22, 2.22]}, "by_charge": {"0": {"nearest_atoms_Å": {"O": [2.03, 2.03, 2.04, 2.04]}, "guest_off_its_site_Å": 0.52, "largest_move_of_a_host_atom_Å": 0.06, "the_cell's_moment_μB": 2, "moment_on_the_guest_μB": 1.62, "highest_filled_orbital": {"eV": -0.15, "percent_on_the_guest": 81}, "lowest_empty_orbital": {"eV": 0.8, "percent_on_the_guest": 70}}}}, "HSE06": {"moments_and_shares": "Hirshfeld's and Voronoi's, in our DFT code", "nearest_atoms_of_the_replaced_atom_Å": {"O": [2.21, 2.21, 2.21, 2.21]}, "by_charge": {"0": {"nearest_atoms_Å": {"O": [2.02, 2.02, 2.02, 2.02]}, "guest_off_its_site_Å": 0.59, "largest_move_of_a_host_atom_Å": 0.07, "the_cell's_moment_μB": 2, "moment_on_the_guest_μB": 1.68, "highest_filled_orbital": {"eV": -0.33, "percent_on_the_guest": 2}, "lowest_empty_orbital": {"eV": 1.38, "percent_on_the_guest": 22}}}}, "DD-RSH-CAM": {"moments_and_shares": "Hirshfeld's and Voronoi's, in our DFT code", "nearest_atoms_of_the_replaced_atom_Å": {"O": [2.2, 2.2, 2.2, 2.2]}, "by_charge": {"0": {"nearest_atoms_Å": {"O": [2.02, 2.02, 2.03, 2.03]}, "guest_off_its_site_Å": 0.62, "largest_move_of_a_host_atom_Å": 0.06, "the_cell's_moment_μB": 2, "moment_on_the_guest_μB": 1.74, "highest_filled_orbital": {"eV": -0.32, "percent_on_the_guest": 2}, "lowest_empty_orbital": {"eV": 1.68, "percent_on_the_guest": 7}}}}}, "structure": {"host": {"relaxed_in": "r²SCAN+rVV10", "relaxed_by": "our DFT code", "origin_choice": 2, "cell": {"a": 3.795, "c": 4.767}, "sites": [["Sn", "2c", 0.25, 0.25, 0.2403], ["O", "2a", 0.75, 0.25, 0]], "starting_structure": "a measured one from the Crystallography Open Database"}, "defect_in_r²SCAN+rVV10": {"supercell_vectors_Å": [[7.589, -3.795, 4.767], [3.795, 7.589, -4.767], [-3.795, 7.589, 4.767]], "the_16_nearest_atoms_from_the_guest_by_charge_Å": {"0": [["O", 1.94, 0.0, -0.61], ["O", 0.0, 1.94, -0.62], ["O", 0.01, -1.94, -0.61], ["O", -1.94, 0.0, -0.62], ["Sn", 1.93, -1.92, -1.77], ["Sn", -1.93, 1.93, -1.78], ["Sn", 1.93, 1.92, -1.78], ["Sn", -1.93, -1.94, -1.77], ["Sn", 3.81, 0.01, 0.55], ["Sn", -3.81, 0.01, 0.54], ["Sn", 0.01, 3.82, 0.52], ["Sn", 0.02, -3.82, 0.53], ["Sn", 1.88, 1.87, 2.92], ["Sn", -1.88, 1.87, 2.96], ["Sn", -1.88, -1.87, 2.96], ["Sn", 1.89, -1.88, 2.96]]}}}, "notes": {"on all the methods": ["Charges from +2 to −4 were calculated, in a supercell of 48 atoms whose images lie 9.7 Å apart. There, at one mean-value k-point, away from Γ, VASP relaxed 42 defect structures with PBEsol, and then, with r²SCAN+rVV10, the best at each charge that the defect held. A relaxation stops, often at its first step in the second functional, once it is predicted to gain under 4 meV more in the first or 8 meV in the second (16 after its first step), and that gain is counted. One that runs out of steps may have up to 50 meV left. The size correction (after Kumagai and Oba) uses a static permittivity of 13 to 22 by axis. That permittivity may not be converged. Of the structures in PBEsol, 8 began from random distortions, at charges of +1 and 0. Where PBEsol left other forms near the best there, the lowest few were relaxed in r²SCAN+rVV10 too. Last, seven in PBEsol began from the best structure of a nearby charge. That stage found no clearly lower state that is counted.", "An electron that might trap itself beside it wasn't sought.", "Only the nearest neighbours are listed, so longer bonds may be left out.", "Every value leaves out spin–orbit coupling.", "The host was relaxed with its symmetry kept. On a coarser k-mesh that both codes took, VASP's gap with the supercell's PAW files differs from our DFT code's in HSE06 by +0.017 eV (+6.2%), and in DD-RSH-CAM by +0.030 eV (+8.4%).", "DD-RSH-CAM's share of exact exchange comes from the electronic permittivity in r²SCAN, and wasn't made self-consistent. Fitted to the screening in the random-phase approximation on r²SCAN's bands, its inverse range is 1.30 Å⁻¹.", "The search can still miss a lower structure. In 91 settled defects of a random sample, twelve further random starting structures at each charge that they held lowered the least energy at some Fermi level by over 0.1 eV in 11, in r²SCAN's first supercell. The median of those falls was 0.4 eV (17% of the gap), and the largest 1.9 eV. Counting unstable charges too, 27 of 424 states fell by over 0.1 eV. This record's values include no such further random structures.", "To scale any error here, 0.1 eV is 37% of this crystal's gap in HSE06. The tests and other runs of ours that the methods' notes cite mostly used earlier builds of the programs."], "on r²SCAN+rVV10": ["Aligned by the mean electrostatic potential, HSE06's valence-band top lies 0.16 eV below r²SCAN+rVV10's, and its conduction-band bottom 0.08 eV above r²SCAN+rVV10's, whose gap is 0.03 eV with the supercell's settings. Since its bands meet or nearly do, r²SCAN+rVV10's edges needn't be the same states as HSE06's, so whatever rests on them is rough. Unless it is said below, a deep level stays put while those edges move, so its depth changes by that edge's shift.", "With r²SCAN+rVV10, VASP also relaxed the states that are stable or nearly so in a larger supercell, of 100 atoms whose images lie 12.3 Å apart, and corrected them likewise. That changed their energies by +0.09 eV at +1 and +0.10 eV at 0. In that cell they and the perfect crystal were last relaxed with four k-points in place of one, which by itself changed their energies by up to 0.03 eV. The results include those changes, while the structures are the first cell's. Any other charge takes the change of the nearest one that was repeated. Counting from the valence-band top, the first cell alone gave no level in the gap.", "The defect is neutral at every Fermi level, with no level in the gap. No positive state was found to be stable in the gap (though the crossing (+1/0) lies only 0.03 eV inside the valence band).", "At a charge of 0, with two unpaired electrons and 87% of the atoms' spin on one Ru, it has 4 O at 2.03 Å, where Sn had 4 O at 2.22 Å, and lies 0.5 Å off the site.", "Where Ru has a partly filled d or f shell, its levels are less sure, since r²SCAN misplaces such a shell. At a charge of +2 a state with two unpaired electrons lay lowest in PBEsol, but had some of its charge in a band. So the one that was kept, with no unpaired electrons, may be an excited state, and that charge more stable than it seems.", "With the Fermi level at the valence-band top, the formation energy is 4.29 eV at a charge of +2, 5.57 eV at −3 and 6.33 eV at −4. By these runs those charges are never stable, and in a larger cell the defect may not keep them.", "The formation energies count from the elements at 0 K, and not from a real growth, since a compound that limits that is held out so that predictions can be checked on it. So they don't tell how readily the defect forms, and may be below zero."], "on HSE06": ["Our DFT code then relaxed the perfect cell and eight of the defect's structures in HSE06, on the same lattice but without dispersion forces. The perfect cell's atoms moved by up to 0.02 Å, which gained 0.05 eV, and the defect's structures were given the same moves beforehand. The valence-band top and the gap of 0.33 eV are HSE06's by our DFT code for the crystal's own cell, whose atoms were relaxed likewise, but on a k-mesh and with its symmetry kept. That widened the gap by 0.06 eV.", "At each structure's end our DFT code searched for a lower electronic state, with the net spin free. The atoms were held in that search, so it can miss a state that is lower only once they have moved. For the states that count it found none more than 0.03 eV lower.", "With r²SCAN+rVV10, VASP also relaxed the states that are stable or nearly so in a larger supercell, of 100 atoms whose images lie 12.3 Å apart, and corrected them likewise. That changed their energies by +0.09 eV at +1 and +0.10 eV at 0. In that cell they and the perfect crystal were last relaxed with four k-points in place of one, which by itself changed their energies by up to 0.03 eV. HSE06 wasn't run in that cell, and its energies at those charges are given the same changes. Any other charge takes the change of the nearest one that was repeated.", "The defect is neutral at every Fermi level, with no level found in the gap. No positive state was found to be stable in the gap (though the crossing (+1/0) lies only 0.20 eV inside the valence band). No negative state was found to be stable in the gap.", "Counting from the valence-band top, the study from r²SCAN+rVV10's energies, in HSE06's gap of 0.27 eV on r²SCAN's structure, has no level in the gap.", "At a charge of 0, with two unpaired electrons and 84% of the atoms' spin on one Ru, it has 4 O at 2.02 Å, where Sn had 4 O at 2.21 Å, and lies 0.6 Å off the site.", "In HSE06 some of the charge is in a band at a charge of +2, so that state is left out.", "The defect's own relaxation in HSE06 gained 0.03 eV at +1, 0.02 eV at 0, 0.07 eV at −1, 0.06 eV at −2, 0.04 eV at −3 and 0.22 eV at −4.", "Where Ru has a partly filled d or f shell, its levels are less sure, since its starting structures and spins come from semilocal functionals, and a hybrid too can misplace such a shell."], "on DD-RSH-CAM": ["Our DFT code then relaxed the perfect cell and eight of the defect's structures in DD-RSH-CAM, on the same lattice but without dispersion forces. The perfect cell's atoms moved by up to 0.03 Å, which gained 0.26 eV, and the defect's structures were given the same moves beforehand. The valence-band top and the gap of 0.56 eV are DD-RSH-CAM's by our DFT code for the crystal's own cell, whose atoms were relaxed likewise, but on a k-mesh and with its symmetry kept. That widened the gap by 0.20 eV. DD-RSH-CAM's share of exact exchange falls from 100% at short range to 13% at long range, which is the inverse of the crystal's electronic permittivity, and is half way between at 0.4 Å.", "At each structure's end our DFT code searched for a lower electronic state, with the net spin free. The atoms were held in that search, so it can miss a state that is lower only once they have moved. For the states that count it found none more than 0.03 eV lower.", "With r²SCAN+rVV10, VASP also relaxed the states that are stable or nearly so in a larger supercell, of 100 atoms whose images lie 12.3 Å apart, and corrected them likewise. That changed their energies by +0.09 eV at +1 and +0.10 eV at 0. In that cell they and the perfect crystal were last relaxed with four k-points in place of one, which by itself changed their energies by up to 0.03 eV. DD-RSH-CAM wasn't run in that cell, and its energies at those charges are given the same changes. Any other charge takes the change of the nearest one that was repeated.", "The defect is neutral at every Fermi level, with no level found in the gap. No positive state was found to be stable in the gap (though the crossing (+1/0) lies only 0.15 eV inside the valence band). No negative state was found to be stable in the gap.", "Counting from the valence-band top, the study from r²SCAN+rVV10's energies, in HSE06's gap of 0.3 eV, has no level in the gap.", "At a charge of 0, with two unpaired electrons and 87% of the atoms' spin on one Ru, it has 4 O at 2.02 Å, where Sn had 4 O at 2.20 Å, and lies 0.6 Å off the site.", "In DD-RSH-CAM some of the charge is in a band at a charge of +2, so that state is left out.", "The defect's own relaxation in DD-RSH-CAM gained 0.04 eV at +1, 0.03 eV at 0, 0.12 eV at −1, 0.12 eV at −2, 0.12 eV at −3 and 0.33 eV at −4.", "Where Ru has a partly filled d or f shell, its levels are less sure, since its starting structures and spins come from semilocal functionals, and a hybrid too can misplace such a shell.", "In our tests on oxides of Zn, Cd or main-group metals, DD-RSH-CAM's gap was usually wider than the measured one, in nine of them by 0.7 eV on average. So this gap may be too wide, and levels may lie nearer one edge or both than is given."]}, "run_times": ["HSE06 single point, with a search for lower states, in our DFT code (48 atoms): 163 s on 8 vCPUs (AMD EPYC).", "HSE06 relaxation, with a search for lower states, in our DFT code, 10 runs (48 atoms): 127 to 2,293 s each on 8 vCPUs (AMD EPYC, Intel Xeon).", "HSE06 band edges of the host in our DFT code (4 atoms): 5 s on 16 vCPUs (AMD EPYC).", "HSE06 relaxation of the host's own cell in our DFT code (4 atoms): 30 s on 8 vCPUs (Intel Xeon).", "HSE06 band edges of the host in our DFT code (4 atoms): 15 s on 8 vCPUs (AMD EPYC).", "DD-RSH-CAM single point, with a search for lower states, in our DFT code (48 atoms): 249 s on 8 vCPUs (AMD EPYC).", "DD-RSH-CAM relaxation, with a search for lower states, in our DFT code, 10 runs (48 atoms): 233 to 6,211 s each on 8 vCPUs (AMD EPYC, Intel Xeon).", "DD-RSH-CAM band edges of the host in our DFT code (4 atoms): 12 s on 16 vCPUs (AMD EPYC).", "DD-RSH-CAM relaxation of the host's own cell in our DFT code (4 atoms): 20 s on 8 vCPUs (AMD EPYC).", "DD-RSH-CAM band edges of the host in our DFT code (4 atoms): 45 s on 8 vCPUs (Intel Xeon).", "HSE06 single point of a reference in our DFT code, 2 runs (2 atoms): 22 to 45 s each on 8 vCPUs (AMD EPYC).", "r²SCAN+rVV10 single point, with a search for lower states, in our DFT code, 2 runs (48 atoms): 29 to 83 s each on 8 vCPUs (AMD EPYC).", "r²SCAN+rVV10 single point of a reference in our DFT code, 2 runs (2 atoms): 4 to 15 s each on 8 vCPUs (Intel Xeon)."]}